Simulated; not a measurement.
{"formula": "Y2TiO5", "space_group": "Pnma", "property": "point defect", "of": {"defect": "Cl on O's site", "site": ["O", "4c", 0.4944, 0.25, 0.1052]}, "method": {"name": "HSE06 supercell at one k-point, with the atoms held where r²SCAN left them after a search in PBEsol, and corrected for its size", "program": "VASP 6.6.1, with our DFT code for the band gap and the permittivities, and pydefect 0.10.1 for the correction", "known_error": "Twenty donors' levels were 0.13 eV from measured ones on average, but the eight deeper than 0.1 eV were 0.3 off and the worst 1.2."}, "notes": ["Charges from +1 to −1 were calculated, in a supercell of 96 atoms whose images lie 10.3 Å apart. There, at one mean-value k-point, away from Γ, VASP relaxed ten defect structures with PBEsol, and then, with r²SCAN, the best at each charge that the defect held. A relaxation stops, often at its first step in the second functional, once it is predicted to gain under 4 meV more in the first or 8 meV in the second, and that gain is counted. One that runs out of steps may have up to 50 meV left. The size correction (after Kumagai and Oba) uses a static permittivity of 12.9 to 17.0 by axis. Of three sites it is on the one that is lowest at a charge of +1, by 1.09 and 1.20 eV in PBEsol. Its other charges were started only there, and on another site its levels may differ. Of the five sites that O has, only three were calculated.", "Only the nearest neighbours are listed, so longer bonds may be left out.", "In such a compound of Ti, HSE06's gap may be too wide as well as too narrow, and the levels' depths err with it.", "The remaining notes are on the crystal's structure and ground state.", "In a wide-gap oxide of Ti, V, Nb, Ta, Mo or W, the gap in r²SCAN is typically 0 to 15% below the measured edge of absorption, by our tests."], "caution": "Some of these results are doubtful; see the notes after them.", "values": {"host_band_gap_eV": 5.19, "stable_charges": [1, 0], "further_charges_may_be_stable": true, "transition_levels": [{"charges": "+1/0", "above_valence_band_eV": 4.42, "below_conduction_band_eV": 0.77}]}, "structure": {"cell": {"a": 10.34, "b": 3.687, "c": 11.242}, "sites": [["Y", "4c", 0.1158, 0.25, 0.2232], ["Y", "4c", 0.1363, 0.25, 0.5563], ["Ti", "4c", 0.1735, 0.25, 0.8809], ["O", "4c", 0.0063, 0.25, 0.846], ["O", "4c", 0.2248, 0.25, 0.0429], ["O", "4c", 0.256, 0.25, 0.7299], ["O", "4c", 0.2653, 0.25, 0.3836], ["O", "4c", 0.4944, 0.25, 0.1052]], "relaxed_in": "r²SCAN", "starting_structure": "a calculated one from the Materials Project"}, "ground_state": {"method": "r²SCAN", "program": "our DFT code", "energy_above_hull_meV_per_atom": 0, "magnetic_order": "none"}, "notes_on_the_results": {"notes": ["VASP then ran HSE06 on two of the defect's structures and on the perfect cell, with the atoms held. Those are the states that were stable in r²SCAN or might become so, and the hybrid hasn't tested any other charge. The valence-band top is the perfect cell's highest level, moved by r²SCAN's step from its k-point to the true top, and the gap of 5.2 eV is HSE06's by our DFT code.", "As the Fermi level rises through the gap, the defect's charge goes from +1 to 0. (+1/0) lies 4.42 eV above the valence-band top and 0.77 eV below the conduction-band bottom. No negative state was found to be stable in the gap (but no starting structure put a second electron into the first one's distortion).", "Counting from the valence-band top, the study from r²SCAN's energies, in the same gap, has (+1/0) at 4.30 eV. That study's energy at a charge of 0 isn't plain r²SCAN's, whose self-interaction tends to spread a carrier. The trapped electron's energy is taken from its orbital, as calculated in the same structure without that carrier.", "At a charge of +1, it has 4 Y at 2.55 to 2.75 Å and 2 O at 2.85 to 2.88 Å, where O had 4 Y at 2.30 to 2.35 Å and 2 O at 2.80 to 2.87 Å, and lies 0.3 Å off the site. At a charge of 0, with one unpaired electron and 91% of the atoms' spin on one Ti, it has 4 Y at 2.56 to 2.76 Å and 2 O at 2.84 Å, where O had 4 Y at 2.30 to 2.35 Å and 2 O at 2.80 to 2.87 Å, and lies 0.3 Å off the site.", "At a charge of 0, HSE06 leaves a force of 0.7 eV/Å, net of any in the perfect cell, on an atom, so that state might gain up to some tenths of an eV by relaxing. With self-interaction taken out, the study in r²SCAN traps an electron 0.89 eV from the conduction-band bottom, at a charge of 0. Methods can differ by half an eV or more on such a carrier, even on one structure.", "At a charge of −1 the extra electrons spread widely from each of the search's usual starting structures that settled in PBEsol, whose conduction band lies too low. So four distorted starting structures were relaxed again at a k-point where that band lies 0.20 eV higher. None gave a settled structure with those electrons localised in the gap. A DX centre isn't ruled out."]}, "run_times": {"this_property": ["Our DFT code, r²SCAN single point (32 atoms, 24 k-points): 18 s on 4 vCPUs (AMD EPYC).", "Our DFT code, HSE06 single point with band energies (32 atoms, 12 k-points, bands at 3 k-points): 1.8 min on 16 vCPUs (AMD EPYC).", "Our DFT code, r²SCAN single point with band energies (32 atoms, 48 k-points, bands at 4 k-points): 40 s on 4 vCPUs (AMD EPYC).", "Our DFT code, r²SCAN DFPT Γ-point phonons, permittivity and Born charges with their ground state (32 atoms, 24 k-points, further k-points of its own for the field's response): 83 s on 16 vCPUs (AMD EPYC).", "pydefect, finite-size charge corrections, 17 runs: 2 to 6 s each on 4 vCPUs, summing to 52 s.", "Its runs, timed or not, include those on the perfect crystal, and the semilocal search for the defect's structures."]}}